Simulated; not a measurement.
{"formula": "HfPd5", "space_group": "Cmmm", "property": "Bader charges", "method": {"name": "r²SCAN, with Bader's analysis of the density", "program": "our DFT code", "known_error": "In our tests on over 100 crystals, our DFT code's and VASP's mean charges of an element differed by 0.01 e in the median, and by about 0.3 e at most, in perchlorates, where our DFT code's match a calculation with all the electrons."}, "notes": ["Sites are numbered by element in the order of the structure's list, and are given only where an element's atoms differ by 0.05 e or more.", "A Bader charge is not an oxidation state: in a salt it's usually smaller, and in an alloy it also counts how the atoms share the space.", "Our own script averages the atoms' charges, and gives any maximum of the density on a bond between two like atoms of a non-metal or metalloid to those atoms.", "Electrons between the atoms, as in an electride, count as an atom's unless the density has a maximum there.", "The values leave out spin–orbit coupling."], "values": {"mean_charges_e": {"Hf": 1.88, "Pd": -0.38}, "charges_of_unlike_sites_e": {"Pd1": -0.49, "Pd2": -0.35, "Pd3": -0.35}, "mean_basin_volumes_Å3": {"Hf": 12.1, "Pd": 16.2}}, "structure": {"cell": {"a": 3.997, "b": 11.711, "c": 3.988}, "sites": [["Hf", "2a", 0, 0, 0], ["Pd", "2c", 0.5, 0, 0.5], ["Pd", "4i", 0, 0.3363, 0], ["Pd", "4j", 0, 0.1662, 0.5]], "relaxed_in": "r²SCAN", "starting_structure": "a calculated one from the Materials Project"}, "ground_state": {"method": "r²SCAN", "program": "our DFT code", "energy_above_hull_meV_per_atom": 0, "magnetic_order": "none"}, "run_times": {"this_property": ["Our DFT code, r²SCAN single point with Bader charges (6 atoms, 972 k-points): 31 s on 4 vCPUs (AMD EPYC)."]}}